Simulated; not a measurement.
{"formula": "Cs3Pr2SmTe6", "space_group": "C2/m", "property": "relaxed structure and formation energy", "method": {"name": "r²SCAN+rVV10", "program": "our DFT code"}, "notes": ["A learned potential took the relaxation's first steps, and DFT finished it. No distortion of lower symmetry was looked for, except any that an order of spins or orbitals brings, so the crystal may be unstable against one.", "The values with spin–orbit coupling rest on a further run, with no atom moved. All the others leave it out. In our tests on six compounds, our DFT code and VASP differed by 0.01 eV per atom on average in the coupling's effect on the formation energy.", "The hull is built from a list of measured and predicted phases of these elements, in the same method. Most of those were relaxed by a learned potential and then loosely by DFT, which in a few left the potential's cell as it was.", "A label such as Cs1 counts that element's sites, in the structure's order.", "The formation energy is relative to bcc Cs, double hcp Pr, rhombohedral Sm and trigonal Te.", "Our list of phases has no other structure of this formula, so none was compared.", "Pr and Sm are calculated as trivalent, with their 4f electrons held in the core, so those moments and levels are left out. Their PAW files are pslibrary's, regenerated with an added f projector that was set by agreement with VASP.", "Holding 4f in the core leaves false steps in formation energy from one lanthanide to the next. The energy above the hull mostly cancels these steps. A frozen 4f shell overstates the lanthanides' contraction. In our r²SCAN tests against measured cells, insulators' volumes were typically 2% too large with Pr or Nd and 1 to 2% too small with Dy to Tm, against 0.5% too large with Y, La or Lu. Sm's empty 4f level may really lie below the conduction band, and narrow the gap.", "The gap in r²SCAN+rVV10 is typically 20 to 30% too narrow, by our tests.", "With spin–orbit coupling a gap in r²SCAN+rVV10 is usually too narrow, so it needn't be nearer the real one than the gap without.", "Its values with spin–orbit coupling are our DFT code's without it, plus the changes that VASP finds in r²SCAN, since our DFT code can't add it with our PAW files that hold 4f electrons in the core."], "structure": {"cell": {"a": 8.015, "b": 13.883, "c": 9.275, "beta": 106.74}, "sites": [["Cs", "2a", 0, 0, 0], ["Cs", "4g", 0, 0.3316, 0], ["Pr", "4h", 0, 0.1665, 0.5], ["Sm", "2d", 0, 0.5, 0.5], ["Te", "4i", 0.2376, 0, 0.6979], ["Te", "8j", 0.2299, 0.3357, 0.6971]], "relaxed_in": "r²SCAN+rVV10", "before_relaxation": {"source": "a calculated one from the Alexandria database", "space_group": "C2/m", "cell": {"a": 8.11, "b": 14.047, "c": 9.35, "beta": 106.8}, "sites": [["Cs", "2a", 0, 0, 0], ["Cs", "4g", 0, 0.332, 0], ["Pr", "4h", 0, 0.1665, 0.5], ["Sm", "2d", 0, 0.5, 0.5], ["Te", "4i", 0.2363, 0, 0.6956], ["Te", "8j", 0.2294, 0.3355, 0.695]]}}, "values": {"formation_energy_eV_per_atom": -1.685, "energy_above_hull_meV_per_atom": 1, "band_gap_eV": 1.51, "gap_is_direct": false, "least_direct_gap_eV": 2.0, "density_g_per_cm3": 5.36, "volume_Å3_per_atom": 41.18, "magnetic_order_without_4f_moments": "none", "formation_energy_with_spin_orbit_eV_per_atom": -1.672, "band_gap_with_spin_orbit_eV": 1.22, "least_direct_gap_with_spin_orbit_eV": 1.88, "dimensions_of_bonding": 3, "is_polar": false, "nearest_neighbours_Å": {"Sm–Te": 3.16, "Pr–Te": 3.21, "Cs–Te": 3.78}, "neighbours": {"Cs1": "6 Te (4 at 3.78 and 2 at 3.81 Å) [CsTe₆ octahedron, angles 74 to 106°]", "Cs2": "6 Te (2 at 3.78, 2 at 3.79 and 2 at 3.80 Å) [CsTe₆ octahedron, angles 74 to 105°]", "Pr": "6 Te at 3.21 Å [PrTe₆ octahedron, angles 86 to 93°]", "Sm": "6 Te (4 at 3.16 and 2 at 3.17 Å) [SmTe₆ octahedron]", "Te1": "1 Sm at 3.17 Å, 2 Pr at 3.21 Å and 3 Cs (2 at 3.79 and 1 at 3.81 Å)", "Te2": "1 Sm at 3.16 Å, 2 Pr at 3.21 Å and 3 Cs (2 at 3.78 and 1 at 3.80 Å)"}, "lowest_mixture_of_other_formulas": [{"formula": "CsPrTe2", "space_group": "P6_3/mmc", "share_of_atoms": 0.667, "formation_energy_eV_per_atom": -1.688, "structure_is_by_analogy": true}, {"formula": "CsSmTe2", "space_group": "R-3m", "share_of_atoms": 0.333, "formation_energy_eV_per_atom": -1.682, "structure_is_by_analogy": true}], "energy_above_that_mixture_meV_per_atom": 1}, "notes_on_the_results": {"notes": ["Through its 6 Te, Pr shares edges with 3 Pr and 3 Sm. Through its 6 Te, Sm shares edges with 6 Pr. That count leaves out Cs.", "No moments survive from a start with parallel spins.", "The band gap is indirect, from Γ to the zone-boundary point k = (0, 1, 0). The least direct gap lies at a point near k = (0.5, 0.34, −0.45). Here k is in the reciprocal axes of the conventional cell.", "In VASP's r²SCAN, the gap with spin–orbit coupling is 1.26 eV, against 1.55 eV without it. Its band edges weren't searched for again with spin–orbit coupling, so its gap with that may be too wide."], "on_the_method": {"known_error": "On compounds with a large volume per atom in our tests, it missed measured formation enthalpies by 0.06 eV per atom and volumes by 1.7% on average. Its competing phases and elements may have used any of our builds. Put on one zero, their energies agreed within 0.13 meV per atom in nine of ten, but about one magnetic run in fifty ended in another state."}}, "run_times": {"relaxation_and_ground_state": ["The learned potential PET-OMat, first guess at the structure, which DFT may not use (12 atoms): 8 s on 4 vCPUs (AMD EPYC).", "Our DFT code, r²SCAN+rVV10 single point (12 atoms, 3×3×3 k-mesh, spin-polarised): 35 s on 4 vCPUs (Intel Xeon).", "Our DFT code, r²SCAN+rVV10 relaxation, 2 runs (12 atoms): 10 s (3×3×3 k-mesh, 6 steps) and 17 s (100 k-points, 2 steps) on 16 vCPUs (Intel Xeon).", "Our DFT code, r²SCAN+rVV10 single point with band energies, 3 runs (12 atoms, 3×3×3 k-mesh): from 19 s (bands at 59 k-points) to 20 s (bands at 72 k-points) on 16 vCPUs (Intel Xeon), summing to 58 s."]}}